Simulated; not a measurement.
{"guest": "Mg", "face": "Al₃Ta(110)", "about": "Mg in place of Al, from the face inwards. That bears on whether it gathers at the face of a growing film of Al3Ta, or is buried in it. The face was cut from the crystal with a = 3.85, c = 8.55 Å, with Al outermost.", "method": "Plane-wave PAW DFT in VASP 6.6.1, with its usual datasets at 450 eV. rev-vdW-DF2 made the structures, from the proposals of the learned potential PET-MAD. RPBE, BEEF-vdW and r²SCAN+rVV10 are single points on those, with all lengths scaled to each one's own lattice. The face is an ideal one, in a small cell with no other defect, and energies are electronic unless they say otherwise. The slab is Al42Ta12, 10.8 Å thick with its lowest 18 atoms held, in a cell of 0.70 nm² by 24.4 Å. Its k-mesh is 3×3 for structures and 4×4 shifted for energies, which are extrapolated from a Gaussian smearing of 0.2 eV, and have a dipole correction. The slab's runs have no spin, and each state was tested for a magnet from one start in rev-vdW-DF2. Against rev-vdW-DF2's, lengths are +0.9% in RPBE, +0.2% in BEEF-vdW, -0.5% in r²SCAN+rVV10. The guest is counted from solid Mg, and the atom that it replaces from solid Al, which needn't be in equilibrium with this compound.", "search": "One Al atom was replaced in each of 4 of its planes, which belong to 2 unlike sublattices. Energies are compared within each. At each site, PET-MAD relaxed 32 starts up to 1.5 Å off the site, and DFT the lowest one or two that stayed within 2.4 Å of it and left the other atoms on theirs. Any structure in which whole planes of the film had slid was set aside, even if lower, since these values are for the unfaulted film. The guest may be lower between the atoms, on top of the face, or where a neighbour has filled the site, none of which is sought here, and nor is any barrier.", "known_errors": ["Our check against measurements, mostly quoted ones, had only lone atoms in pure metals, with no halogen and only two on a lattice site. It added the interstitials' zero-point energies. For the deepest H's energy against the enthalpy of solution in the bulk, in 14 cases (H), rev-vdW-DF2 was off by a mean 0.11 eV (24% of their mean size), and by 21% in the changes between them, which met our mark. The first figure is 42% in RPBE, 52% in BEEF-vdW and 23% in r²SCAN+rVV10. For the face's state against the deepest, beside the enthalpy of segregation, in 15 cases (C, S, Si and H), rev-vdW-DF2 was off by a mean 0.29 eV (23% of their mean size), and by 56% in the changes between them, which missed our mark. The first figure is 25% in RPBE, 25% in BEEF-vdW and 30% in r²SCAN+rVV10. Those on a lattice site were off by 0.70 eV (50%) and 0.75 eV (79%), against measurements that we had marked beforehand as weak.", "In random samples, the differences between a case's states and tops moved by a mean 0.01 eV (1% of their mean size) and at most 0.10 eV, in 174 cases, with two more k-points each way in rev-vdW-DF2. Lone atoms' formation energies then moved by a mean 0.01 eV (1% of their mean size) and at most 0.14 eV, in 171 cases. The Bader charges' grid wasn't tested.", "Our DFT code, a second code with its own datasets, differed on the energies between states and tops by a mean 0.02 eV (1% of their mean size) and at most 0.14 eV, in 122 cases, and in r²SCAN+rVV10 by a mean 0.02 eV (1% of their mean size) and at most 0.15 eV, in 122 cases. It didn't repeat the formation energies.", "On lattice sites, a larger slab moved those differences in rev-vdW-DF2 by a mean 0.11 eV (13% of their mean size) and at most 0.53 eV, in 18 cases, and the formation energies by a mean 0.09 eV (5% of their mean size) and at most 0.59 eV, in 20 cases.", "Between the atoms, a larger slab moved those differences in rev-vdW-DF2 by a mean 0.08 eV (4% of their mean size) and at most 0.37 eV, in 9 cases, and the formation energies by a mean 0.05 eV (4% of their mean size) and at most 0.20 eV, in 9 cases.", "With three times the starts, on the same potential, 1 of 119 states and 1 of 15 tops were new or over 0.05 eV lower."], "sites": [{"site_under_the_outermost_atoms_Å": 0.0, "sublattice": "A", "the_guest_lies": "in the site", "formation_energy_eV": {"rev-vdW-DF2": 0.26, "RPBE": 0.31, "BEEF-vdW": 0.29, "r²SCAN+rVV10": 0.34, "range": "0.08 eV, 27% of their mean size", "signs": "agree"}, "energy_over_that_at_5.3_Å_eV": {"rev-vdW-DF2": -0.69, "RPBE": -0.66, "BEEF-vdW": -0.71, "r²SCAN+rVV10": -0.74, "range": "0.08 eV, 11% of their mean size", "signs": "agree"}, "in_rev-vdW-DF2": {"move_off_the_site_Å": 0.38, "height_over_the_clean_face's_outermost_atoms_Å": 0.38, "nearest_neighbours_Å": {"Al": [2.79, 2.79, 2.91, 2.91, 2.91], "Ta": [3.05, 3.05]}, "bader_charge_e": 1.27, "largest_move_of_a_film_atom_Å": 0.11, "it_and_its_neighbours_Å": "Mg 0.00 0.00 0.38; Al -0.03 2.76 -0.01; Al 0.03 -2.76 -0.01; Al -2.11 -1.36 -1.08; Al 2.11 1.36 -1.08; Al 0.00 0.00 -2.53; Ta -2.16 1.38 -1.26; Ta 2.16 -1.38 -1.26"}}, {"site_under_the_outermost_atoms_Å": 1.1, "sublattice": "B", "the_guest_lies": "in the site", "formation_energy_eV": {"rev-vdW-DF2": 0.86, "RPBE": 0.89, "BEEF-vdW": 0.9, "r²SCAN+rVV10": 0.98, "range": "0.12 eV, 13% of their mean size", "signs": "agree"}, "energy_over_that_at_4.0_Å_eV": {"rev-vdW-DF2": -0.06, "RPBE": -0.06, "BEEF-vdW": -0.06, "r²SCAN+rVV10": -0.04, "range": "0.02 eV, of values near zero", "signs": "agree"}, "in_rev-vdW-DF2": {"move_off_the_site_Å": 0.02, "height_over_the_clean_face's_outermost_atoms_Å": -1.03, "nearest_neighbours_Å": {"Al": [2.76, 2.76, 2.76, 2.76, 2.98, 2.98, 2.98, 2.98], "Ta": [2.79, 2.79, 2.99]}, "bader_charge_e": 1.41, "largest_move_of_a_film_atom_Å": 0.07, "it_and_its_neighbours_Å": "Mg 0.00 0.00 -1.03; Al -2.14 -1.38 0.02; Al -2.14 1.38 0.02; Al 2.14 1.38 0.02; Al 2.14 -1.38 0.02; Ta 0.00 -2.78 -1.24; Ta 0.00 2.78 -1.24; Al -2.12 -1.36 -2.63; Al -2.12 1.36 -2.63; Al 2.12 -1.36 -2.63; Al 2.12 1.36 -2.63; Ta 0.00 0.00 -4.02"}}, {"site_under_the_outermost_atoms_Å": 4.0, "sublattice": "B", "the_guest_lies": "in the site", "formation_energy_eV": {"rev-vdW-DF2": 0.92, "RPBE": 0.95, "BEEF-vdW": 0.96, "r²SCAN+rVV10": 1.03, "range": "0.11 eV, 11% of their mean size", "signs": "agree"}, "in_rev-vdW-DF2": {"move_off_the_site_Å": 0.02, "height_over_the_clean_face's_outermost_atoms_Å": -3.95, "nearest_neighbours_Å": {"Ta": [2.78, 2.78, 2.78, 2.8], "Al": [2.85, 2.85, 2.85, 2.85, 2.88, 2.88, 2.88, 2.88]}, "bader_charge_e": 1.42, "largest_move_of_a_film_atom_Å": 0.11, "it_and_its_neighbours_Å": "Mg 0.00 0.00 -3.95; Ta 0.00 2.78 -3.96; Ta 0.00 -2.78 -3.96; Ta 0.00 0.00 -6.73; Ta 0.00 0.00 -1.15; Al -2.12 -1.36 -2.62; Al -2.12 1.36 -2.62; Al 2.12 -1.36 -2.62; Al 2.12 1.37 -2.62; Al 2.12 1.36 -5.34; Al 2.12 -1.36 -5.34; Al -2.13 1.36 -5.34; Al -2.13 -1.36 -5.34"}}, {"site_under_the_outermost_atoms_Å": 5.3, "sublattice": "A", "the_guest_lies": "in the site", "formation_energy_eV": {"rev-vdW-DF2": 0.95, "RPBE": 0.97, "BEEF-vdW": 1.0, "r²SCAN+rVV10": 1.08, "range": "0.13 eV, 13% of their mean size", "signs": "agree"}, "in_rev-vdW-DF2": {"move_off_the_site_Å": 0.01, "height_over_the_clean_face's_outermost_atoms_Å": -5.33, "nearest_neighbours_Å": {"Al": [2.72, 2.73, 2.73, 2.74, 2.86, 2.86, 2.87, 2.87], "Ta": [2.91, 2.91, 2.92, 2.92]}, "bader_charge_e": 1.45, "largest_move_of_a_film_atom_Å": 0.05, "it_and_its_neighbours_Å": "Mg 0.00 0.00 -5.33; Al 0.00 0.00 -2.61; Al 0.00 2.73 -5.34; Al 0.00 -2.73 -5.34; Al 0.00 0.00 -8.07; Al -2.13 1.35 -6.68; Al 2.13 -1.35 -6.68; Al -2.13 -1.35 -3.97; Al 2.13 1.35 -3.97; Ta 2.17 1.38 -6.69; Ta -2.17 -1.38 -6.69; Ta 2.17 -1.38 -3.94; Ta -2.17 1.38 -3.94"}}], "run_times": ["rev-vdW-DF2 single points on a crystal at several volumes in VASP, 3 runs (1 to 4 atoms): 364 to 495 s each on 16 vCPUs (AMD EPYC).", "RPBE single points on a crystal at several volumes in VASP, 3 runs (1 to 4 atoms): 19 to 73 s each on 16 vCPUs (AMD EPYC).", "BEEF-vdW single points on a crystal at several volumes in VASP, 3 runs (1 to 4 atoms): 347 to 571 s each on 16 vCPUs (AMD EPYC).", "r²SCAN+rVV10 single points on a crystal at several volumes in VASP, 3 runs (1 to 4 atoms): 100 to 232 s each on 16 vCPUs (AMD EPYC).", "a search with the learned potential PET-MAD, 5 runs (54 atoms): 24 to 57 s each on 16 vCPUs (AMD EPYC, Intel Xeon).", "rev-vdW-DF2 relaxation of a slab in VASP, with the learned potential PET-MAD choosing the steps, 6 runs (54 atoms): 358 to 526 s each on 16 vCPUs (AMD EPYC).", "rev-vdW-DF2 single point on a slab in VASP, with Bader's charges by critic2, 5 runs (54 atoms): 291 to 460 s each on 16 vCPUs (AMD EPYC, Intel Xeon).", "RPBE, BEEF-vdW and r²SCAN+rVV10 single points on a slab in VASP, 5 runs (54 atoms): 925 to 2,066 s each on 16 vCPUs (AMD EPYC).", "rev-vdW-DF2 test for spin in VASP, 5 runs (54 atoms): 709 to 972 s each on 16 vCPUs (AMD EPYC, Intel Xeon)."]}